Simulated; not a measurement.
{"formula": "CoRh2Ir", "space_group": "I4/mmm", "property": "magnetic ground state among collinear orders", "method": {"name": "r²SCAN", "program": "dft", "known_error": "On metals of V to Ni other than oxides and halides in our tests, it told rightly whether a magnet has a net moment or is an antiferromagnet in 82 of 96, made strong magnets' net moments 14% too large on average, and gave moments to 13 of 22 that have no magnetic order. Its competing phases and elements may have used any of our builds. Put on one zero, their energies agreed within 0.13 meV per atom in nine of ten, but about one magnetic run in fifty ended in another state."}, "notes": ["The moments are spins alone, and a site's is that within a sphere whose radius is about 0.4 of its atom's shortest bond.", "The values with spin–orbit coupling rest on a further run, with no atom moved and the spins started along c. All the others leave it out.", "r²SCAN puts the magnetic metals Cr, Fe and Co too low in energy beside many of their compounds, so one that has been made can seem unstable, most of all where that element is among its competing phases.", "Plain r²SCAN's moments in the antiferromagnetic metals that we tested were about right where the measured ones are large, but 1 to 2 μB too high where those are about 2 μB or less. Plain r²SCAN also gives moments, small or large, to many metals that have no magnetic order."], "caution": "Some of these results are doubtful; see the notes after them.", "values": {"magnetic_order": "antiferromagnetic", "kind_of_order_is_decided_in_this_method": true, "net_moment_μB_per_formula_unit": 0.0, "site_moments_μB": {"Co": [2.11, -2.11], "Rh": [0.1, -0.1]}, "with_spin_orbit": {"sizes_of_spin_moments_μB": {"Co": 2.1}}, "without_it_on_the_same_k_points": {"sizes_of_spin_moments_μB": {"Co": 2.11}}, "list_of_orders": [{"order": "the ground state's order (spins opposed in half of the Co–Co pairs at 3.75 Å and half at 4.61 Å)", "energy_meV_per_magnetic_atom": -17.6}, {"order": "parallel spins", "energy_meV_per_magnetic_atom": 0}, {"order": "spins opposed in half of the Co–Co pairs at 3.75 Å and 1/4 at 4.61 Å", "energy_meV_per_magnetic_atom": 24}, {"order": "spins opposed in half of the Co–Co pairs at 3.75 Å and 3/4 at 4.61 Å", "energy_meV_per_magnetic_atom": 51}, {"order": "spins opposed in all of the Co–Co pairs at 3.75 Å and half at 4.61 Å", "energy_meV_per_magnetic_atom": 101}]}, "structure": {"cell": {"a": 3.756, "c": 7.524}, "sites": [["Co", "2a", 0, 0, 0], ["Rh", "4d", 0, 0.5, 0.25], ["Ir", "2b", 0, 0, 0.5]], "relaxed_in": "r²SCAN", "starting_structure": "a calculated one from the Alexandria database"}, "ground_state": {"method": "r²SCAN", "program": "dft", "energy_above_hull_meV_per_atom": 41}, "notes_on_the_results": {"notes": ["By their coarse meshes of k-points, the list's energies can be several meV off.", "Spins are opposed in half of the Co–Co pairs at 3.76 Å and in half at 4.61 Å. The spins form alternating (101) layers, 3.4 Å apart.", "This is the lowest state found from seven collinear starts. The list's distances and energies, per Co, are from rougher runs with fewer k-points, on the structure relaxed from parallel spins. With the two compared states relaxed and with the full k-points, this state lies 10.7 meV per Co below parallel spins. The list leaves out further states, from +66 up.", "In its magnetic order, a distortion strains the crystal by up to 0.3% and shifts atoms by up to 0.01 Å, which is averaged out in the structure that is given."]}}